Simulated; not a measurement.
{"formula": "KHgCo2Cl8", "space_group": "P-1", "property": "refractive index and optical absorption", "method": {"name": "r²SCAN+U+rVV10 by independent particles, moved to HSE06's gap, without excitons, local fields, phonons or spin–orbit coupling", "program": "dft", "known_error": "Our tests don't cover a spectrum that fails its checks."}, "notes": ["HSE06 can hold up moments and open a false gap in a compound that is really a metal, as many with one d electron or a mixed valence are.", "The remaining notes are on the crystal's structure and ground state.", "In our tests on five chlorides and bromides, the gap in r²SCAN with a U was up to 1.5 eV too narrow.", "r²SCAN+U+rVV10 can choose the wrong magnetic order, or give one to a crystal that really has none."], "caution": "Some of these results are doubtful; see the notes after them.", "values": {"refractive_index_at_589_nm": null, "onset_of_direct_absorption_at_1_per_μm_eV": null}, "structure": {"cell": {"a": 6.222, "b": 6.32, "c": 9.405, "alpha": 71.59, "beta": 73.33, "gamma": 60.81}, "sites": [["K", "1a", 0, 0, 0], ["Hg", "1h", 0.5, 0.5, 0.5], ["Co", "2i", 0.2492, 0.2398, 0.2503], ["Cl", "2i", 0.1085, 0.7941, 0.6797], ["Cl", "2i", 0.2015, 0.5729, 0.3181], ["Cl", "2i", 0.3482, 0.2999, 0.0013], ["Cl", "2i", 0.4302, 0.1139, 0.665]], "relaxed_in": "r²SCAN+U+rVV10 (U = 2.3 eV on Co)", "starting_structure": "a calculated one from the Alexandria database"}, "ground_state": {"method": "r²SCAN+U+rVV10", "program": "dft", "energy_above_hull_meV_per_atom": 104, "magnetic_order": "antiferromagnetic", "kind_of_order_is_decided_in_this_method": false}, "notes_on_the_results": {"notes": ["The unshifted direct gap is under 0.15 eV. The dipoles grow as one over that gap, and a shift doesn't shrink them, so the absorption near the edge can be far too high. So none of the figures in these notes is given as a value.", "Optical spectrum by independent particles, in the DFT code with r²SCAN+U+rVV10, without excitons, local fields, phonons or spin–orbit coupling. Every transition is moved up by 0.20 eV, which makes the least direct gap 0.34 eV, as in HSE06. The band gap in HSE06 is 0.26 eV, and without phonons nothing is absorbed between the two.", "The transition across r²SCAN+U+rVV10's least direct gap is weak: its Kane energy 2|p|²/m is 0.04 eV, as a mean over polarisations. No transition at that point up to 3.0 eV higher has a mean Kane energy of 1 eV. But absorption is strong just above that gap, from transitions at other k-points, so this one doesn't describe the edge, which is given no Kane energy.", "Averaged over polarisations, absorption reaches 1 per μm (10⁴ cm⁻¹) at 0.34 eV, which is 0.08 eV above the band gap of 0.26 eV, and 10 per μm at 0.36 eV. At 589 nm (2.10 eV) it is 1.1 per μm.", "The polarisations' onsets lie close together: their spread, from where one reaches 1 per μm to where all do, is 0.05 eV.", "Up to 7 eV, the mean ε₂, smoothed by 0.1 eV, has peaks of 19 at 0.4 eV, 1.2 at 3.4 eV and 2.0 at 4.3 eV.", "With the ions held, the mean permittivity is 13.56 in the static limit, for a long-wave index of 3.68 and a birefringence of 2.793. At 589 nm the mean refractive index is 1.71 (1.56 at 52° from c, 1.73 at 50° from c and 1.84 at 15° from a), with a birefringence of 0.283. That photon's energy lies above the direct gap, so the index there is the real part of a complex one, and can change fast with the wavelength. The mean index rises by 0.2689 from 656 to 486 nm, for an Abbe number of 2.7, which doesn't count, since the crystal absorbs at or near those wavelengths.", "Sunlight (AM1.5G) offers 69.0 mA/cm² above the band gap of 0.26 eV, of which a film 500 nm thick on a mirror, with no reflection at its front, absorbs 63.1 by direct transitions. With only the radiative loss of a perfect absorber with that gap, the film's efficiency would be 2.9%.", "The shift exceeds the gap that it corrects, so the strength of the absorption near the edge is uncertain. In a magnet one shift for all transitions is crude, and those within an ion's own shell, which colour many such crystals, are missing. If p, d or f levels of Hg form a band edge, spin–orbit coupling mixes them, which can brighten a weak or forbidden transition, though not one that parity forbids.", "The remaining notes are on the crystal's structure and ground state.", "The crystal's relaxation began in space group R-3 with 12 atoms in the primitive cell, and didn't keep that symmetry.", "The magnetic order is undecided, since the lowest states are too close to rank with confidence."]}, "run_times": {"this_property": ["HSE06 single point with band energies, 3 runs (24 atoms, 18 k-points, spin-polarised): from 90 s (bands at 9 k-points) to 3.0 min (bands at 14 k-points) on 32 vCPUs (Intel Xeon), summing to 6.0 min.", "PBEsol+U single point, 2 runs (24 atoms, 6 k-points, spin-polarised): 17 to 20 s each on 4 vCPUs (Intel Xeon).", "PBEsol+U search for the lowest filling of the orbitals (24 atoms, 6 k-points, spin-polarised, light settings): 2.2 min on 4 vCPUs (Intel Xeon).", "r²SCAN+U+rVV10 single point with independent-particle optics (24 atoms, 192 k-points, 249 bands, k·p interpolation between the k-points, spin-polarised): 11 min on 16 vCPUs (Intel Xeon).", "r²SCAN+U+rVV10 single point with independent-particle optics (24 atoms, 192 k-points, 1 k-point for the optics, 51 empty bands, spin-polarised): 7.4 min on 16 vCPUs (Intel Xeon).", "Together these used 8.3 vCPU-hours."]}}